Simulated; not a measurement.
{"subject": "A step of wet etching: the Si–C bond of Si(CH₃)₃–CH₃, attacked in water by H₃O⁺ (hydrolysis), with 3 further water molecules", "context": "The cluster is a free molecule that stands for one site of a low-k organosilicate, with no lattice to hold it. The etchant is met in acid baths. Clusters and etchants are crossed systematically, so this needn't be a workable etch, and one step's rate isn't a film's etch rate.", "cluster_smiles": "C[Si:1](C)(C)[CH3:2]", "etchant_smiles": "[OH3+:3]", "numbered_atoms": "1 is the centre, 2 leaves it, and 3 or an atom like it attacks. Protons on N, O, S and halogens are free to move, so the names are of the starting forms.", "total_charge": 1, "method": {"search": "A learned potential (OrbMol-v2), with a correction for the solvent that we fitted to DFT, searched at random for the complexes, intermediates and saddles, with protons passing directly or by way of the other molecules. It kept only paths on which the named etchant breaks the named bond, though a water may bind the centre too, and which leave the cluster's other bonds whole. So an attack by another of the molecules, on another bond or on a capping group may be faster. Most of that search ran on a quicker network that we taught to copy the potential, which then refined the lowest. All structures are closed shells, so no path by way of radicals, or of the solid's own electrons and holes, was searched.", "structures_and_vibrations": "B3LYP-D4 in PySCF, in a C-PCM continuum of water with SMD's radii (but at least 2 Å for metals), then converged the lowest candidates, followed each saddle downhill to both its ends by relaxations in short steps, and gave the vibrations, by differences of its forces. Its basis is def2-SVP on H to F, and def2-TZVP on heavier atoms without the main groups' f functions, with diffuse functions on N, chalcogens and halogens. Every structure, vibration and energy here is from DFT or beyond. ", "energies": "Final energies are single points by PySCF, in the def2-TZVPD basis with density fitting, in SMD's continuum of water at 25 °C, with SMD18's radii for Br and I and at least 2 Å for each metal. Elements past Kr have def2's scalar-relativistic core potentials, and there is no other relativity, no spin–orbit coupling and no counterpoise correction. The second continuum is C-PCM, with 1.2 times the van der Waals radii (1.32 Å for H, and at least 2.4 Å for metals) and no surface tensions. The values in a vacuum are on the same structures. There most ions with two or more negative charges don't bind their last electrons, which only the basis holds in. CCSD(T) is a composite estimate of its basis limit in a vacuum, with ωB97M-V's solvation energy added: Hartree–Fock in quadruple zeta, MP2's correlation extrapolated from triple and quadruple zeta (both by PySCF), and Psi4's DLPNO-CCSD(T) less its local MP2 in triple zeta, with its normal cut-offs, but for a tight one on pairs and looser ones on triples. The bases are jun-cc-pV(n+d)Z for H, B to F and Al to Cl, cc-pwCVnZ for the d block, and aug-cc-pwCVnZ less its highest diffuse shell for the heavier p block, with core potentials from Cu on. The d block's outer cores and the heavier p block's d shells are correlated, and other cores are frozen. On 14 small reactions of ours, the local approximation was 0.014 eV (0.6% of their mean size) from canonical CCSD(T) on average, and at most 0.04 eV (3%), and bound every complex a little too weakly.", "charges_and_bond_orders": "Charges, Wiberg's bond orders (both in intrinsic atomic orbitals) and frontier levels are ωB97M-V's in SMD. Atoms are numbered by their lines in that point's own structure, and angles are in degrees.", "free_energies": "A free energy adds to each method's energy the zero-point and thermal terms of a rigid rotor and harmonic oscillator, with Grimme's free-rotor entropy for soft modes, at 1 mol/L. Each state is the lowest arrangement that was found for it, with no symmetry number or entropy of conformers, so values are for one bond. Changes of conformer and of hydrogen bonds, the moves of protons away from an intermediate's centre or within the reactants' and products' complexes, and a metal's uptake of water are all taken to be fast.", "barriers_and_rates": "The barrier is the largest rise in free energy along the path, from the separate reactants, their complex, or any intermediate that is reached before that rise's top. B3LYP-D4, with estimated thermal terms, judges which minima off the path are so reached. But where such a minimum seemed deep enough to raise the barrier, and its way in lay within about 30 kJ/mol of that top, ωB97M-V at 25 °C settles it for all methods. Every method's barrier is along the path that is lowest by ωB97M-V, which needn't be its own lowest. Rates are Eyring's, with no tunnelling or recrossing. The continuum is that of pure water at 25 °C at every temperature, which is a rough stand-in for a hot or concentrated bath, and its own entropy is counted in the energy. Bringing molecules together costs a gas's entropy here, so a barrier from the separate reactants probably grows too fast with temperature, by roughly 15 kJ/mol in 100 K, and these rates give no reliable activation energy."}, "known_errors": "These calculations missed their check against measurements, in every method. On 31 measured rates of molecules in water, ωB97M-V's barriers are 13 kJ/mol (17%) off on average, which is over a hundredfold in rate. It orders 49 of 53 clearly different pairs of molecules' rates rightly, but its differences are about as far off as the measured ones are large. Against 19 etch rates of Si, Ge and their compounds, each taken as one site's barrier, it's 27 kJ/mol (30%) off, and orders only 16 of 21 clear pairs rightly, so it doesn't predict selectivities. Its 22 activation energies are 30 kJ/mol (51%) too low on average. No molecule tested an oxidation, fluoride's attack on Si, or any bond of Si or Ge but Si–O, and nothing tested HfO₂, ZrO₂, a low-k film or any III–V compound but AlN. H₃O⁺ has to stay beside the bond, and one of its own few waters attacks, so its barrier is probably higher than in a bath. Water's own path also runs in such a bath, so a barrier above water's doesn't mean that this etchant slows the step. In our own tests, three new searches in place of the one, with an earlier and less thorough way of following them up, moved 102 barriers by 4 kJ/mol (6%) on average, 13 of them by over 10, and by at most 26. Converging and vibrating the structures again in a triple-zeta basis on every atom moved 21 smaller cases' barriers by 1.2 kJ/mol (1.4%) on average, and by at most 4. The forces leave out the grid's response. Adding it, on a finer grid, moved 34 structures' free energies by 0.3 kJ/mol on average (0.4% of a typical barrier), and by at most 3.", "separate_reactants": {"about": "The zero of every level is the cluster alone at 1 mol/L, and the etchant together with its waters at 1 mol/L, each in the continuum.", "cluster": {"centre": "Si2", "centre's_charge": 1.43, "centre's_neighbours": [{"atoms": "Si2–C5", "group": "CH₃, which leaves", "length_ang": 1.878, "bond_order": 0.85, "charge": -0.89}, {"atoms": "Si2–C1", "group": "CH₃", "length_ang": 1.878, "bond_order": 0.85, "charge": -0.89, "angle_from_the_leaving_atom": 109}, {"atoms": "Si2–C3", "group": "CH₃", "length_ang": 1.878, "bond_order": 0.85, "charge": -0.89, "angle_from_the_leaving_atom": 110}, {"atoms": "Si2–C4", "group": "CH₃", "length_ang": 1.878, "bond_order": 0.85, "charge": -0.89, "angle_from_the_leaving_atom": 109}], "highest_filled_eV": -10.368, "lowest_empty_eV": 1.235}, "etchant_with_its_waters": {"molecules": "H₃O⁺ + 3 H₂O", "highest_filled_eV": -12.24, "imaginary_modes_counted_as_real_per_cm": ["30i"]}}, "mechanism": "dissociative: the bond breaks before the new group binds", "lowest_path_found": [{"point": "the reactants' complex", "molecules": "SiC₄H₁₂ + H₃O⁺ + 3 H₂O", "free_energy_at_25_C_kJ_per_mol": {"ωB97M-V": 32.2, "PBE0-D3(BJ)": 29.8, "r²SCAN-D4": 31.5, "LC-ωPBE-D3(BJ)": 31.2, "CCSD(T)": 34.8, "ωB97M-V in C-PCM": 46.3}, "energy_without_thermal_terms_by_ωB97M-V_kJ_per_mol": -24.7, "centre": "Si2", "centre's_charge": 1.42, "centre's_neighbours": [{"atoms": "Si2–C5", "group": "CH₃, which leaves", "length_ang": 1.878, "bond_order": 0.85, "charge": -0.89}, {"atoms": "Si2–C1", "group": "CH₃", "length_ang": 1.878, "bond_order": 0.85, "charge": -0.89, "angle_from_the_leaving_atom": 110}, {"atoms": "Si2–C3", "group": "CH₃", "length_ang": 1.878, "bond_order": 0.85, "charge": -0.89, "angle_from_the_leaving_atom": 109}, {"atoms": "Si2–C4", "group": "CH₃", "length_ang": 1.878, "bond_order": 0.85, "charge": -0.89, "angle_from_the_leaving_atom": 109}]}, {"point": "saddle 1", "what": "Between the two ends of its descents, Si2–C5 breaks and H24 moves from O6 to C5.", "unstable_mode_per_cm": "904i", "that_mode_mostly_changes": ["O6–H24", "C5–H24"], "free_energy_at_25_C_kJ_per_mol": {"ωB97M-V": 155.8, "PBE0-D3(BJ)": 149.9, "r²SCAN-D4": 144.3, "LC-ωPBE-D3(BJ)": 156.3, "CCSD(T)": 166.1, "ωB97M-V in C-PCM": 158.6}, "energy_without_thermal_terms_by_ωB97M-V_kJ_per_mol": 106.5, "centre": "Si2", "centre's_charge": 1.48, "centre's_neighbours": [{"atoms": "Si2–C5", "group": "CH₄, which leaves", "length_ang": 2.031, "bond_order": 0.5, "charge": -0.87}, {"atoms": "Si2–C1", "group": "CH₃", "length_ang": 1.855, "bond_order": 0.89, "charge": -0.89, "angle_from_the_leaving_atom": 110}, {"atoms": "Si2–C3", "group": "CH₃", "length_ang": 1.859, "bond_order": 0.89, "charge": -0.88, "angle_from_the_leaving_atom": 99}, {"atoms": "Si2–C4", "group": "CH₃", "length_ang": 1.855, "bond_order": 0.89, "charge": -0.89, "angle_from_the_leaving_atom": 108}], "other_changing_bonds": [{"atoms": "C5–H24", "length_ang": 1.281, "bond_order": 0.51}, {"atoms": "O6–H24", "length_ang": 1.429, "bond_order": 0.25}], "other_imaginary_modes_counted_as_real_per_cm": ["16i"]}, {"point": "intermediate 1", "what": "an intermediate with the bond broken and nothing in its place", "molecules": "SiC₃H₉⁺ + CH₄ + 4 H₂O", "free_energy_at_25_C_kJ_per_mol": {"ωB97M-V": 127.5, "PBE0-D3(BJ)": 133.0, "r²SCAN-D4": 128.1, "LC-ωPBE-D3(BJ)": 137.9, "CCSD(T)": 137.2, "ωB97M-V in C-PCM": 133.3}, "energy_without_thermal_terms_by_ωB97M-V_kJ_per_mol": 79.3, "centre": "Si2", "centre's_charge": 1.57, "centre's_neighbours": [{"atoms": "Si2–C5", "group": "CH₄, which leaves", "length_ang": 2.573, "bond_order": 0.15, "charge": -0.64}, {"atoms": "Si2–C1", "group": "CH₃", "length_ang": 1.831, "bond_order": 0.94, "charge": -0.89, "angle_from_the_leaving_atom": 91}, {"atoms": "Si2–C3", "group": "CH₃", "length_ang": 1.835, "bond_order": 0.94, "charge": -0.89, "angle_from_the_leaving_atom": 106}, {"atoms": "Si2–C4", "group": "CH₃", "length_ang": 1.83, "bond_order": 0.94, "charge": -0.89, "angle_from_the_leaving_atom": 98}]}, {"point": "saddle 2", "what": "Between the two ends of its descents, Si2–O7 forms and H28 moves from O7 to O8.", "unstable_mode_per_cm": "109i", "that_mode_mostly_changes": ["Si2–O7"], "free_energy_at_25_C_kJ_per_mol": {"ωB97M-V": 133.0, "PBE0-D3(BJ)": 142.4, "r²SCAN-D4": 136.3, "LC-ωPBE-D3(BJ)": 146.5, "CCSD(T)": 144.8, "ωB97M-V in C-PCM": 132.7}, "energy_without_thermal_terms_by_ωB97M-V_kJ_per_mol": 84.8, "centre": "Si2", "centre's_charge": 1.58, "centre's_neighbours": [{"atoms": "Si2–C5", "group": "CH₄, which leaves", "length_ang": 2.757, "bond_order": 0.1, "charge": -0.64}, {"atoms": "Si2–C1", "group": "CH₃", "length_ang": 1.835, "bond_order": 0.93, "charge": -0.9, "angle_from_the_leaving_atom": 84}, {"atoms": "Si2–C3", "group": "CH₃", "length_ang": 1.831, "bond_order": 0.95, "charge": -0.88, "angle_from_the_leaving_atom": 102}, {"atoms": "Si2–C4", "group": "CH₃", "length_ang": 1.833, "bond_order": 0.94, "charge": -0.89, "angle_from_the_leaving_atom": 109}, {"atoms": "Si2–O7", "group": "OH₂", "length_ang": 2.994, "bond_order": 0.04, "charge": -0.76, "hydrogen_bonds_accepted": 1, "angle_from_the_leaving_atom": 65}]}, {"point": "the products' complex", "molecules": "SiC₃H₁₀O + CH₄ + H₃O⁺ + 2 H₂O", "free_energy_at_25_C_kJ_per_mol": {"ωB97M-V": -55.0, "PBE0-D3(BJ)": -52.1, "r²SCAN-D4": -61.4, "LC-ωPBE-D3(BJ)": -51.6, "CCSD(T)": -51.1, "ωB97M-V in C-PCM": -54.2}, "energy_without_thermal_terms_by_ωB97M-V_kJ_per_mol": -106.1, "centre": "Si2", "centre's_charge": 1.59, "centre's_neighbours": [{"atoms": "Si2–C5", "group": "CH₄, which leaves", "length_ang": 4.23, "bond_order": 0, "charge": -0.67}, {"atoms": "Si2–C1", "group": "CH₃", "length_ang": 1.86, "bond_order": 0.85, "charge": -0.91}, {"atoms": "Si2–C3", "group": "CH₃", "length_ang": 1.863, "bond_order": 0.84, "charge": -0.91}, {"atoms": "Si2–C4", "group": "CH₃", "length_ang": 1.863, "bond_order": 0.83, "charge": -0.91}, {"atoms": "Si2–O7", "group": "OH", "length_ang": 1.697, "bond_order": 0.68, "charge": -0.84, "hydrogen_bonds_accepted": 1}]}], "barrier": {"at_25_C_kJ_per_mol": {"ωB97M-V": 155.8, "PBE0-D3(BJ)": 149.9, "r²SCAN-D4": 144.3, "LC-ωPBE-D3(BJ)": 156.3, "CCSD(T)": 166.1, "ωB97M-V in C-PCM": 158.6}, "range_over_the_methods_kJ_per_mol": 21.8, "that_range_as_percent_of_ωB97M-V's_barrier": 14, "by_ωB97M-V_it_runs": "from the separate reactants to saddle 1", "its_parts_by_ωB97M-V_kJ_per_mol": {"energy_in_a_vacuum": 85.1, "the_continuum": 21.4, "zero_point_energy": -1.6, "thermal_enthalpy": -0.1, "minus_T_times_entropy": 51.0}, "the_same_rise_by_the_structures'_B3LYP-D4_kJ_per_mol": 159.0}, "rates": [{"celsius": 25, "barrier_by_ωB97M-V_kJ_per_mol": 155.8, "log10_of_the_rate_per_second_with_1_mol_per_L_of_etchant": {"ωB97M-V": -14.5, "PBE0-D3(BJ)": -13.5, "r²SCAN-D4": -12.5, "LC-ωPBE-D3(BJ)": -14.6, "CCSD(T)": -16.3, "ωB97M-V in C-PCM": -15.0}, "log10_of_the_dilute_rate_constant_from_the_separate_reactants_by_ωB97M-V_L_per_mol_s": -14.5}, {"celsius": 80, "barrier_by_ωB97M-V_kJ_per_mol": 165.2, "log10_of_the_rate_per_second_with_1_mol_per_L_of_etchant": {"ωB97M-V": -11.6, "PBE0-D3(BJ)": -10.7, "r²SCAN-D4": -9.9, "LC-ωPBE-D3(BJ)": -11.6, "CCSD(T)": -13.1, "ωB97M-V in C-PCM": -12.0}}, {"celsius": 160, "barrier_by_ωB97M-V_kJ_per_mol": 178.7, "log10_of_the_rate_per_second_with_1_mol_per_L_of_etchant": {"ωB97M-V": -8.6, "PBE0-D3(BJ)": -7.9, "r²SCAN-D4": -7.2, "LC-ωPBE-D3(BJ)": -8.6, "CCSD(T)": -9.8, "ωB97M-V in C-PCM": -8.9}}], "another_path": {"mechanism": "direct: no adduct of the new group was found to lie on the path", "points": ["the reactants' complex", {"point": "saddle 3", "what": "Between the two ends of its descents, Si2–O9 forms, Si2–C5 breaks, H26 moves from O7 to C5 and H27 moves from O8 to O7.", "unstable_mode_per_cm": "1079i", "that_mode_mostly_changes": ["O7–H26", "C5–H26"], "free_energy_at_25_C_kJ_per_mol": {"ωB97M-V": 162.3, "PBE0-D3(BJ)": 157.4, "r²SCAN-D4": 151.9, "LC-ωPBE-D3(BJ)": 161.6, "CCSD(T)": 172.5, "ωB97M-V in C-PCM": 166.8}, "energy_without_thermal_terms_by_ωB97M-V_kJ_per_mol": 115.9, "centre": "Si2", "centre's_charge": 1.47, "centre's_neighbours": [{"atoms": "Si2–C5", "group": "CH₄, which leaves", "length_ang": 2.018, "bond_order": 0.53, "charge": -0.88}, {"atoms": "Si2–C1", "group": "CH₃", "length_ang": 1.857, "bond_order": 0.89, "charge": -0.89, "angle_from_the_leaving_atom": 108}, {"atoms": "Si2–C3", "group": "CH₃", "length_ang": 1.859, "bond_order": 0.89, "charge": -0.88, "angle_from_the_leaving_atom": 100}, {"atoms": "Si2–C4", "group": "CH₃", "length_ang": 1.857, "bond_order": 0.89, "charge": -0.88, "angle_from_the_leaving_atom": 108}], "other_changing_bonds": [{"atoms": "C5–H26", "length_ang": 1.311, "bond_order": 0.47}, {"atoms": "O7–H26", "length_ang": 1.381, "bond_order": 0.28}]}, "the products' complex"], "barrier_at_25_C_kJ_per_mol": {"ωB97M-V": 162.3, "PBE0-D3(BJ)": 157.4, "r²SCAN-D4": 151.9, "LC-ωPBE-D3(BJ)": 161.6, "CCSD(T)": 172.5, "ωB97M-V in C-PCM": 166.8}}, "net_reaction": {"about": "That bond's reaction with the neutral reagent, between separate molecules in the continuum with no explicit water, each at 1 mol/L but for water, which is pure. Against eight measured equilibria, ωB97M-V's net reactions are 28 kJ/mol (109%) too favourable for the four in which HF replaces a borate's OH, and 6 (47%) off on average for the rest.", "smiles": "C[Si](C)(C)C + O >> C + C[Si](C)(C)O", "free_energy_at_25_C_kJ_per_mol": {"ωB97M-V": -100.4, "PBE0-D3(BJ)": -93.5, "r²SCAN-D4": -103.6, "LC-ωPBE-D3(BJ)": -95.4, "CCSD(T)": -98.8, "ωB97M-V in C-PCM": -106.6}, "energy_without_thermal_terms_by_ωB97M-V_kJ_per_mol": -89.4}, "starts_in_the_search": 9849, "series": ["Si–CH₃, with OH or CH₃ on the centre, in which what changes is the number of CH₃ groups on the centre", "Si(CH₃)₃–CH₃ with each etchant"], "structures_ang": {"the separate cluster": ["C 1.409 -1.041 0.678", "Si -0.001 -0.001 0.001", "C -1.570 -1.031 -0.063", "C 0.432 0.585 -1.730", "C -0.271 1.486 1.117", "H 1.181 -1.404 1.695", "H 1.596 -1.921 0.039", "H 2.342 -0.455 0.729", "H -1.852 -1.390 0.941", "H -1.439 -1.913 -0.713", "H -2.413 -0.441 -0.460", "H 0.614 -0.270 -2.403", "H -0.386 1.187 -2.162", "H 1.342 1.208 -1.723", "H 0.635 2.114 1.165", "H -1.098 2.114 0.747", "H -0.519 1.171 2.144"], "the reactants' complex": ["C 1.511 -0.787 1.053", "Si 0.643 0.877 1.120", "C 0.820 1.741 -0.538", "C -1.178 0.619 1.501", "C 1.418 1.936 2.464", "O -1.318 -2.867 0.220", "O -1.037 -1.631 -2.023", "O 1.477 -1.337 -2.498", "O -2.250 0.644 -2.068", "H 1.422 -1.321 2.014", "H 1.076 -1.427 0.269", "H 2.585 -0.666 0.832", "H 0.385 1.134 -1.348", "H 0.306 2.718 -0.535", "H 1.881 1.918 -0.782", "H -1.312 0.115 2.473", "H -1.658 -0.005 0.730", "H -1.716 1.581 1.541", "H 1.328 1.452 3.451", "H 2.490 2.106 2.268", "H 0.926 2.921 2.526", "H -2.241 -3.121 0.385", "H -1.153 -2.092 -1.118", "H -1.073 -2.307 0.975", "H -0.041 -1.484 -2.202", "H -1.514 -0.727 -2.007", "H 1.871 -0.653 -1.932", "H 1.645 -1.040 -3.407", "H -3.215 0.540 -2.098", "H -2.077 1.164 -1.266"], "saddle 1": ["C 0.812 -0.652 -0.979", "Si -0.262 -1.560 0.230", "C -0.467 -3.342 -0.259", "C 0.231 -1.393 2.011", "C -2.186 -0.938 0.037", "O -1.096 1.421 0.702", "O 1.403 2.052 1.543", "O -0.713 2.735 -1.638", "O 2.000 2.986 -1.022", "H 0.350 -0.638 -1.979", "H 1.023 0.380 -0.670", "H 1.771 -1.192 -1.057", "H -0.824 -3.437 -1.296", "H -1.168 -3.867 0.408", "H 0.516 -3.839 -0.186", "H -0.468 -1.948 2.657", "H 0.272 -0.349 2.351", "H 1.234 -1.835 2.138", "H -2.932 -0.125 0.132", "H -2.279 -1.252 -1.013", "H -2.565 -1.696 0.739", "H -0.194 1.571 1.093", "H 1.726 2.379 0.672", "H -1.503 0.089 0.384", "H 1.951 1.278 1.742", "H -0.820 2.154 -2.406", "H 0.260 2.846 -1.534", "H 2.392 3.871 -1.096", "H -1.054 1.894 -0.173", "H 2.590 2.407 -1.531"], "intermediate 1": ["C -1.967 2.880 -0.415", "Si -0.607 1.665 -0.245", "C 0.791 1.802 -1.425", "C -0.266 0.922 1.392", "C -2.119 -0.205 -1.159", "O 2.916 -0.757 0.415", "O 1.088 -1.905 -1.291", "O -0.394 -2.705 0.880", "O 1.656 -1.946 2.560", "H -2.841 2.612 0.196", "H -1.568 3.845 -0.050", "H -2.263 3.012 -1.467", "H 1.403 2.657 -1.084", "H 0.443 2.013 -2.447", "H 1.422 0.902 -1.416", "H -1.184 0.776 1.979", "H 0.392 1.627 1.933", "H 0.272 -0.030 1.288", "H -2.697 0.329 -1.921", "H -2.508 -0.017 -0.151", "H -2.123 -1.292 -1.330", "H 2.299 -1.114 -0.272", "H 2.775 0.202 0.403", "H 0.507 -2.268 -0.577", "H 1.459 -2.682 -1.735", "H -1.031 0.018 -1.303", "H -0.561 -3.657 0.944", "H 0.301 -2.518 1.558", "H 2.219 -2.664 2.887", "H 2.187 -1.501 1.853"], "saddle 2": ["C -0.891 2.705 1.711", "Si -0.771 1.403 0.424", "C 0.839 1.298 -0.442", "C -2.351 0.960 -0.393", "C -0.373 -0.270 2.579", "O 2.605 -1.492 -2.468", "O -0.470 -1.497 -0.257", "O 2.171 -2.044 0.190", "O -0.103 -1.308 -2.951", "H -1.766 2.567 2.363", "H 0.024 2.782 2.316", "H -1.022 3.655 1.159", "H 1.009 2.305 -0.868", "H 0.840 0.557 -1.250", "H 1.661 1.094 0.260", "H -2.795 1.911 -0.741", "H -2.204 0.287 -1.247", "H -3.057 0.510 0.322", "H 0.586 0.072 2.168", "H -0.604 0.276 3.502", "H -1.232 -0.153 1.884", "H -0.305 -1.353 2.746", "H 1.657 -1.463 -2.750", "H -0.356 -1.429 -2.002", "H 2.999 -2.220 -2.972", "H -1.051 -2.153 0.155", "H 2.432 -1.850 -0.745", "H 0.449 -1.750 0.009", "H -0.493 -2.063 -3.418", "H 2.574 -1.336 0.716"], "the products' complex": ["C -2.299 1.441 0.074", "Si -1.322 0.391 -1.111", "C 0.002 1.354 -2.000", "C -2.427 -0.497 -2.319", "C 1.867 1.541 1.420", "O 1.898 -2.063 2.205", "O -0.565 -0.773 -0.137", "O -0.371 -0.989 2.327", "O 1.913 -1.802 -0.548", "H -3.021 0.830 0.642", "H -1.634 1.947 0.793", "H -2.865 2.213 -0.472", "H 0.624 0.687 -2.620", "H -0.455 2.104 -2.667", "H 0.660 1.879 -1.291", "H -3.185 -1.103 -1.794", "H -2.955 0.225 -2.965", "H -1.841 -1.168 -2.970", "H 2.223 1.304 2.433", "H 2.087 0.700 0.748", "H 2.373 2.446 1.054", "H 2.600 -1.530 2.612", "H 2.046 -2.001 1.230", "H 0.304 -1.155 -0.420", "H -0.546 -0.865 1.287", "H 0.781 1.711 1.441", "H 0.575 -1.441 2.375", "H -1.027 -1.618 2.676", "H 2.545 -1.164 -0.917", "H 2.018 -2.604 -1.085"], "saddle 3": ["C 0.710 1.448 -0.189", "Si -0.059 0.321 1.071", "C 0.947 0.270 2.634", "C -0.485 -1.393 0.497", "C -1.739 1.199 1.761", "O 1.370 -1.010 -2.695", "O -2.476 0.925 -0.792", "O -1.224 -0.183 -2.817", "O 3.027 -1.375 -0.500", "H 1.723 1.081 -0.420", "H 0.804 2.465 0.225", "H 0.144 1.500 -1.128", "H 1.919 -0.201 2.409", "H 0.449 -0.324 3.415", "H 1.138 1.282 3.025", "H -1.049 -1.923 1.281", "H 0.448 -1.951 0.317", "H -1.074 -1.405 -0.430", "H -1.937 0.447 2.539", "H -1.219 2.083 2.160", "H -2.749 1.599 1.537", "H 1.928 -1.156 -1.894", "H 1.469 -1.819 -3.219", "H -0.281 -0.470 -2.712", "H -3.307 0.427 -0.721", "H -1.953 0.988 0.485", "H -1.958 0.497 -1.546", "H -1.228 0.408 -3.585", "H 3.920 -1.626 -0.784", "H 2.742 -2.102 0.075"]}, "run_times": ["search by a learned potential (OrbMol-v2) plus a model of solvation (30 atoms): 714 s on 32 vCPUs (AMD EPYC).", "convergence of saddles, with the descents to their ends, by B3LYP-D4 in C-PCM water, in PySCF, 3 runs (30 atoms): 444 to 811 s each on 8 vCPUs (AMD EPYC).", "relaxation of the lowest candidates by B3LYP-D4 in C-PCM water, in PySCF, 3 runs (30 atoms): 330 to 488 s each on 8 vCPUs (AMD EPYC).", "vibrations by B3LYP-D4 in C-PCM water, in PySCF, 6 runs (30 atoms): 741 to 1,031 s each on 16 vCPUs (AMD EPYC, Intel Xeon).", "search by a learned potential (OrbMol-v2) plus a model of solvation, 3 runs (13 to 17 atoms): 16 to 310 s each on 16 vCPUs (AMD EPYC, Intel Xeon).", "relaxation of the lowest candidates by B3LYP-D4 in C-PCM water, in PySCF, 5 runs (3 to 17 atoms): 17 to 107 s each on 4 vCPUs (AMD EPYC).", "vibrations by B3LYP-D4 in C-PCM water, in PySCF, 5 runs (3 to 17 atoms): 7 to 288 s each on 4 vCPUs (AMD EPYC, Intel Xeon).", "search by a learned potential (OrbMol-v2) plus a model of solvation, 2 runs (3 to 5 atoms): 10 to 12 s each on 4 vCPUs (AMD EPYC).", "def2-TZVPD single points in PySCF, in four functionals in SMD water, and in ωB97M-V also in C-PCM and a vacuum, 11 runs (3 to 30 atoms): 18 to 931 s each on 4 vCPUs (AMD EPYC, Intel Xeon)."]}